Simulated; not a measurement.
{"formula": "CsMnTiOF5", "space_group": "Imma", "property": "relaxed structure and formation energy", "method": {"name": "r²SCAN+U (U = 1.7 eV on Mn and 1.4 eV on Ti)", "program": "dft", "known_error": "On oxides and halides with a U in our tests, it missed measured formation enthalpies by 0.03 eV per atom and volumes by 1% on average. Its competing phases and elements may have used any of our builds. Put on one zero, their energies agreed within 0.13 meV per atom in nine of ten, but about one magnetic run in fifty ended in another state."}, "notes": ["A learned potential took the relaxation's first steps, and DFT finished it. No distortion of lower symmetry was looked for, except any that an order of spins or orbitals brings, so the crystal may be unstable against one.", "The hull is built from a list of measured and predicted phases of these elements, in the same method. Most of those were relaxed by a learned potential and then loosely by DFT, which in a few left the potential's cell as it was.", "The energies of the metals with a U, and of O₂, F₂ and Cl₂, each have a shift that is fitted to measured formation enthalpies.", "In our tests on fluorides of Cr and Co, the method favoured the metal's higher valence by about 0.2 eV per metal atom, which bears on the energy above the hull.", "A label such as F1 counts that element's sites, in the structure's order.", "The formation energy is relative to bcc Cs, Mn's fitted energy, Ti's fitted energy, O₂'s fitted energy and F₂'s fitted energy.", "Our list of phases has no other structure of this formula, so none was compared.", "The relaxed crystal is itself among the listed phases, one from the Materials Project.", "Its gap is called direct or indirect in the zone of the magnetic cell, which is twice as large as the crystal's primitive cell and folds its bands.", "In our tests on five chlorides and bromides, the gap in r²SCAN with a U was up to 1.5 eV too narrow. We have tested no fluoride, whose gap may be several eV too narrow.", "r²SCAN+U can choose the wrong magnetic order, or give one to a crystal that really has none."], "structure": {"cell": {"a": 7.331, "b": 7.54, "c": 10.536}, "sites": [["Cs", "4e", 0, 0.25, 0.61], ["Mn", "4a", 0, 0, 0], ["Ti", "4c", 0.25, 0.25, 0.25], ["O", "4e", 0, 0.25, 0.2762], ["F", "4e", 0, 0.25, 0.9185], ["F", "16j", 0.2235, 0.0681, 0.1213]], "relaxed_in": "r²SCAN+U (U = 1.7 eV on Mn and 1.4 eV on Ti)", "before_relaxation": {"source": "a calculated one from the Materials Project", "space_group": "Imma", "cell": {"a": 7.395, "b": 7.636, "c": 10.75}, "sites": [["Cs", "4e", 0, 0.25, 0.6202], ["Mn", "4a", 0, 0, 0], ["Ti", "4c", 0.25, 0.25, 0.25], ["O", "4e", 0, 0.25, 0.2743], ["F", "4e", 0, 0.25, 0.9184], ["F", "16j", 0.2236, 0.0679, 0.1223]]}}, "values": {"formation_energy_eV_per_atom": -3.279, "energy_above_hull_meV_per_atom": 22, "band_gap_eV": 2.39, "gap_is_direct": true, "least_direct_gap_eV": 2.39, "density_g_per_cm3": 3.95, "volume_Å3_per_atom": 16.18, "magnetic_order": "antiferromagnetic", "kind_of_order_is_decided_in_this_method": true, "net_moment_μB_per_formula_unit": 0.0, "dimensions_of_bonding": 3, "is_polar": false, "nearest_neighbours_Å": {"Ti–O": 1.85, "Ti–F": 1.94, "Mn–F": 2.07, "Cs–F": 3.14}, "neighbours": {"Cs": "11 F at 3.14 to 3.68 Å and 1 O at 3.52 Å [2 more O at 3.96 Å]", "Mn": "6 F (2 at 2.07 and 4 at 2.14 Å) [MnF₆ octahedron, angles 80 to 100°]", "Ti": "2 O at 1.85 Å and 4 F at 1.94 Å [TiO₂F₄ octahedron]", "O": "2 Ti at 1.85 Å (163° apart) and 1 Cs at 3.52 Å", "F1": "2 Mn at 2.07 Å (131° apart) and 3 Cs (1 at 3.25 and 2 at 3.68 Å)", "F2": "1 Ti at 1.94 Å, 1 Mn at 2.14 Å (Ti–F–Mn 132°) and 2 Cs at 3.14 and 3.45 Å"}, "shortest_distances_of_other_pairs_Å": {"Ti–Ti": 3.67, "Mn–Ti": 3.72, "Mn–Mn": 3.77}, "lowest_mixture_of_other_formulas": [{"formula": "MnF2", "space_group": "P4_2/mnm", "share_of_atoms": 0.333, "formation_energy_eV_per_atom": -2.953, "structure_is_from": "the Materials Project"}, {"formula": "Cs2TiF6", "space_group": "P-3m1", "share_of_atoms": 0.333, "formation_energy_eV_per_atom": -3.529}, {"formula": "CsTi2O3F3", "space_group": "I4_1", "share_of_atoms": 0.333, "formation_energy_eV_per_atom": -3.42, "structure_is_from": "our own calculations"}], "energy_above_that_mixture_meV_per_atom": 22}, "notes_on_the_results": {"notes": ["Through its 6 F, Mn shares corners with 2 Mn (Mn–F–Mn 131°) and 4 Ti. Through its 2 O and 4 F, Ti shares corners with 4 Mn and 2 Ti (Ti–O–Ti 163°). That count leaves out Cs.", "Occupations of the d shells' natural orbitals, out of 1 for each spin, with U = 1.7 eV on Mn and 1.4 eV on Ti: Mn, majority 1.00 × 3, 0.99 × 2 and minority 0.08, 0.06, 0.03, 0.02 × 2; Ti, 0.30, 0.22, 0.20, 0.19, 0.12 in both spins."]}, "run_times": {"relaxation_and_ground_state": ["The learned potential PET-OMat, first guess at the structure, which DFT may not use (18 atoms): 8 s on 4 vCPUs (Intel Xeon).", "r²SCAN+U single point, 5 runs (18 atoms, spin-polarised): from 8 s (45 k-points, light settings) to 24 s (45 k-points) on 4 vCPUs, summing to 58 s.", "r²SCAN+U single point, 8 runs (spin-polarised): from 7 s (36 atoms, 24 k-points, light settings) to 38 s (36 atoms, 64 k-points) on 16 vCPUs, summing to 2.2 min.", "r²SCAN+U relaxation (18 atoms, 45 k-points, spin-polarised, 7 steps): 23 s on 16 vCPUs (Intel Xeon).", "r²SCAN+U single point with band energies, 2 runs (36 atoms, 64 k-points, spin-polarised): 49 s (bands at 15 k-points) and 58 s (bands at 42 k-points) on 16 vCPUs (Intel Xeon).", "Together these used 75 vCPU-minutes."]}}